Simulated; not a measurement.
{"formula": "CrWMoO6", "space_group": "P-31c", "property": "orbital make-up of the electronic states", "method": {"name": "r²SCAN+U (U = 1 eV on Cr, 3 eV on W and 2.7 eV on Mo), with Löwdin's projections of the states", "program": "our DFT code", "known_error": "In our tests on eleven compounds of Cr to Ni, VASP's U, which acts on other orbitals than our DFT code's, gave the d states 1 to 9 points more of the valence edge, in one made the lowest empty state another band's, and moved the d states' centre up by up to 0.4 eV and the anion's p down by up to 0.6 in the five where those were compared, while another choice of orbitals often changes a share by 10 to 60% of itself."}, "notes": ["Our DFT code projects the states on free atoms' orbitals, made orthogonal by Löwdin's method, and our own script averages over energy, so counts and shares are approximate.", "A shell's centre is the mean energy of the middle 80% of its filled states, over all its element's atoms, and its marks are the means around their 10% and 90% points. Its count includes its share of the bonds, so a formally empty shell has one too.", "What a shell has below the lowest energy that is counted, as in the 2s bands of N, O and F, is left out, so its count can be short.", "Energies are from the valence-band top, and states are counted down to −12 eV. A shell may have gaps between its marks, so its centre is a mean and needn't be a level. Weight in a distant band can pull a mark far out, and the centre too.", "The U lowers the filled states of the shell that it acts on and raises the empty ones, so these figures depend on its size.", "The shares of the highest filled and the lowest empty state are means over any states that are degenerate with them. Those within 0.3 eV can differ, since a flatter band nearby can outweigh that state.", "The rest of the states lies in shells that aren't named, such as most elements' outer s, or in no orbital, as between the atoms. Most metals' empty p shells aren't projected on, so their neighbours' counts and shares take in part of that weight.", "These states are calculated without spin–orbit coupling, which would split W 5d.", "The remaining notes are on the crystal's structure and ground state.", "The gap in r²SCAN+U may be too narrow, but a U on Mo or W can also open a gap in a crystal that is really a metal.", "r²SCAN+U can choose the wrong magnetic order, or give one to a crystal that really has none."], "caution": "The crystal's structure or ground state is in some doubt; see the notes after the results.", "structure": {"cell": {"a": 5.044, "c": 9.071}, "sites": [["Cr", "2c", "1/3", "2/3", 0.25], ["W", "2d", "2/3", "1/3", 0.25], ["Mo", "2b", 0, 0, 0], ["O", "12i", 0.0099, 0.3532, 0.6341]], "relaxed_in": "r²SCAN+U (U = 1 eV on Cr, 3 eV on W and 2.7 eV on Mo)", "starting_structure": "a calculated one from the Alexandria database"}, "values": {"filled_shells": {"Cr 3d": {"electrons_per_atom": 4.1, "centre_eV": -2.87, "lower_mark_eV": -6.2, "upper_mark_eV": -0.7}, "W 5d": {"electrons_per_atom": 3.0, "centre_eV": -5.9, "lower_mark_eV": -7.1, "upper_mark_eV": -2.5}, "Mo 4d": {"electrons_per_atom": 4.0, "centre_eV": -2.9, "lower_mark_eV": -6.5, "upper_mark_eV": -0.4}, "O 2p": {"electrons_per_atom": 4.9, "centre_eV": -4.27, "lower_mark_eV": -6.7, "upper_mark_eV": -2.0}}, "shares_within_0.3_eV_of_the_valence_band_top_percent": {"O 2p": 45, "Mo 4d": 39, "Cr 3d": 12, "W 5d": 2, "the rest": 2}, "shares_within_0.3_eV_of_the_conduction_band_bottom_percent": {"W 5d": 56, "O 2p": 22, "Mo 4d": 9, "Cr 3d": 8, "the rest": 5}, "shares_of_the_highest_filled_state_percent": {"O 2p": 51, "Mo 4d": 45, "Cr 3d": 2, "W 5d": 1, "the rest": 1}, "shares_of_the_lowest_empty_state_percent": {"W 5d": 56, "O 2p": 25, "Mo 4d": 11, "Cr 3d": 3, "the rest": 5}, "other_spins_edge_below_the_valence_band_top_eV": 1.82, "other_spins_edge_above_the_conduction_band_bottom_eV": 0.02, "top_and_bottom_have_opposite_spins": false}, "ground_state": {"method": "r²SCAN+U", "program": "our DFT code", "energy_above_hull_meV_per_atom": 20, "magnetic_order": "ferromagnetic"}, "notes_on_the_results": {"notes": ["The remaining notes are on the crystal's structure and ground state.", "The gap depends on the magnetic order: on the k-points of the final runs in r²SCAN+U, an order with opposed spins at +6.1 meV per Cr or Mo atom has a gap about 0.3 eV wider than the given order's."]}, "run_times": {"this_property": ["Our DFT code, r²SCAN+U single point with density of states (18 atoms, 108 k-points, 1,014-point k-mesh for the density of states, spin-polarised): 35 s on 16 vCPUs (AMD EPYC)."]}}